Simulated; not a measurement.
{"material": "TiB₂ on 4H-SiC(000-1)", "family": "contacts to silicon carbide", "design": {"semiconductor": "4H-SiC", "face": "(000-1)", "contact": "TiB2"}, "name": "TiB₂ on 4H-SiC(000-1)", "semiconductor": "4H-SiC", "semiconductor_face": "(000-1)", "contact": "TiB2", "contact_structure": "AlB₂ type", "contact_space_group": "P6/mmm", "spin": "none, so any magnetic order is left out", "terminating_element": null, "segregated_element": null, "method": "Periodic cells of alternating semiconductor and contact, each with two interfaces and its own orientation of the contact, which takes the strain. The learned potential PET-MAD chose each cell's endings and arrangement. Our DFT code then relaxed all but the semiconductor's middle in r²SCAN (PAW, 480 eV). A barrier joins r²SCAN's Fermi level to the bulk's HSE06 band edges through the electrostatic potential in that middle, with spin–orbit coupling in the valence edge. It is the named face's, and the interface energy is the mean of that face's and the opposite one's. The interface energy is against the bulk semiconductor and the strained contact, whose strain energy is the learned potential's, at the chemical potentials given, and against the pure element for any added atoms. A relaxation has settled once its forces are under 0.12 eV/Å and the next step promises under 0.03 eV, or once they are under 0.35 eV/Å and two steps have gained under 0.03 eV.", "check_against_measurements": {"summary": "This method failed its comparison with measurements on such contacts. Against 8 published barriers of cleanly laid or reacted contacts on bare 6H-SiC, it was 0.39 eV off (root mean square), and 0.18 eV too high on average. Seven more, on oxygen-covered 3C-SiC, were 0.71 eV too low. Over all 15, the difference between two contacts was 0.51 eV off, which is worse than the 0.41 eV of predicting none, and had the right sign in only 12 of 23 pairs that differ by 0.2 eV or more. Most compounds, and interface energies, are unchecked. The calculated gaps are 0.11 to 0.14 eV under the measured ones in Hara's thesis (Kyoto University). So these values are this method's, and aren't known to be a real contact's.", "properties": {}}, "notes": ["with one cell, the barrier is that of the arrangement found, and another search could give a different one", "on this polar face the barrier is rough, as the potential's slope in the semiconductor's middle is followed in a straight line to the face", "every interface is clean and at 0 K; the search lets the outer 3 to 4 Å of each crystal mix, which for a reactive metal can take up most or all of the contact, as that may be only 11 Å thick", "the search is short and can miss the lowest arrangement, and the barriers have no image lowering or band bending", "the k-mesh is shifted to leave out the zone's centre, so states at a band's very edge aren't sampled; a negative barrier means that the Fermi level lies in the band, and its size is rough", "VASP supplied the band edges' small steps from the k-mesh to the true extrema, and the spin–orbit shift", "the search could add or remove outer atoms, so the element that meets the contact needn't be the one that usually ends this face"], "electron_barrier_eV": 0.45, "hole_barrier_eV": 2.68, "hse06_band_gap_eV": 3.14, "interface_energy_J_per_m2": 1.42, "values_are": "means over the cells", "cells_without_a_result": 0, "barrier_standard_error_eV": 0.27, "barrier_standard_error_is": "from the 0.27 eV by which such a contact's cells usually scatter", "chemical_potentials_against_the_elements_eV": {"Si": -0.36, "C": -0.36, "Ti": -1.68, "B": -0.84}, "cells": [{"contact_face": "(0001)", "contact_strains_percent": [1.7, 1.7], "area_angstrom2": 24.6, "formula": "C27B24Si27Ti15", "electron_barrier_eV": 0.45, "hole_barrier_eV": 2.68, "interface_energy_J_per_m2": 1.42, "rough_electron_barrier_at_the_opposite_face_eV": 0.99, "k_mesh": [6, 6, 1], "largest_force_eV_per_angstrom": 0.061, "relaxation_settled": true, "thickest_mixed_layer_angstrom": 0.0, "contact_atoms": 39, "contact_atoms_over_3.6_angstrom_from_the_semiconductors": 27, "structure_from_the_learned_potential": {"lattice_angstrom": [[4.614, 2.664, 0.0], [-4.614, 2.664, 0.0], [1.538, 0.88, 37.133]], "species": ["Ti", "Ti", "Ti", "B", "B", "B", "B", "B", "B", "Ti", "Ti", "Ti", "Si", "Si", "Si", "C", "C", "C", "Si", "Si", "Si", "C", "C", "C", "Si", "Si", "Si", "C", "C", "C", "Si", "Si", "Si", "C", "C", "C", "Si", "Si", "Si", "C", "C", "C", "Si", "Si", "Si", "C", "C", "C", "Si", "Si", "Si", "C", "C", "C", "Si", "Si", "Si", "C", "C", "C", "Si", "Si", "Si", "C", "C", "C", "Ti", "Ti", "Ti", "B", "B", "B", "B", "B", "B", "Ti", "Ti", "Ti", "B", "B", "B", "B", "B", "B", "Ti", "Ti", "Ti", "B", "B", "B", "B", "B", "B"], "cartesian_positions_angstrom": [[-1.535, 0.894, -15.499], [0.003, 3.558, -15.499], [-3.073, 3.558, -15.499], [1.541, 2.669, -13.92], [-1.535, 2.669, -13.92], [-4.611, 2.669, -13.92], [-1.535, 4.446, -13.883], [-3.073, 1.782, -13.883], [0.003, 1.782, -13.883], [-3.073, 3.557, -12.328], [-1.535, 0.893, -12.328], [0.003, 3.557, -12.328], [-1.537, 2.666, -10.361], [-4.612, 2.666, -10.361], [1.539, 2.666, -10.361], [-1.537, 0.89, -9.768], [0.0, 3.554, -9.768], [-3.075, 3.554, -9.768], [3.076, 3.555, -7.864], [-3.075, 3.554, -7.863], [0.0, 3.554, -7.863], [1.538, 4.442, -7.26], [0.0, 1.778, -7.26], [-1.538, 4.442, -7.26], [0.0, 1.777, -5.35], [1.538, 4.441, -5.349], [-1.537, 4.441, -5.35], [1.538, 0.889, -4.729], [-1.538, 0.889, -4.729], [0.0, 3.553, -4.729], [1.538, 0.888, -2.832], [-1.538, 0.888, -2.832], [0.0, 3.552, -2.832], [-1.538, 2.664, -2.209], [0.0, 0.0, -2.209], [1.538, 2.664, -2.209], [-1.538, 2.664, -0.315], [0.0, 0.0, -0.315], [1.538, 2.664, -0.315], [1.538, 0.888, 0.315], [-1.538, 0.888, 0.315], [0.0, 3.552, 0.315], [1.538, 0.888, 2.203], [-1.538, 0.888, 2.203], [0.0, 3.552, 2.203], [0.0, 1.776, 2.826], [1.538, 4.44, 2.826], [-1.538, 4.44, 2.826], [-0.0, 1.775, 4.716], [1.538, 4.439, 4.716], [-1.538, 4.439, 4.716], [1.538, 0.887, 5.356], [-1.538, 0.887, 5.356], [-0.0, 3.551, 5.356], [-0.001, 3.549, 7.23], [-1.538, 0.886, 7.23], [1.538, 0.886, 7.23], [-1.538, 2.661, 7.864], [-0.0, -0.003, 7.864], [1.538, 2.661, 7.864], [-1.536, 2.661, 9.74], [-4.612, 2.661, 9.74], [1.54, 2.661, 9.74], [-3.074, 3.549, 10.414], [0.002, 3.549, 10.414], [-1.536, 0.885, 10.414], [-3.076, 1.773, 12.028], [3.076, 1.773, 12.028], [0.0, 1.773, 12.028], [-0.0, -0.002, 13.574], [1.538, 2.662, 13.574], [-1.538, 2.662, 13.574], [-1.538, 0.885, 13.598], [-0.001, 3.549, 13.598], [1.537, 0.885, 13.598], [0.001, 1.774, 15.184], [3.076, 1.774, 15.184], [-3.075, 1.774, 15.184], [-1.537, 2.662, 16.804], [0.001, -0.002, 16.804], [1.539, 2.662, 16.804], [-3.075, 3.549, 16.804], [-1.537, 0.885, 16.804], [0.001, 3.549, 16.804], [3.078, 1.774, 18.412], [0.002, 1.774, 18.412], [-3.074, 1.774, 18.412], [-1.536, 2.662, 20.021], [0.002, -0.002, 20.021], [1.54, 2.662, 20.021], [-3.074, 3.549, 20.018], [-1.536, 0.885, 20.018], [0.002, 3.549, 20.018]]}, "structure_relaxed_in_r2scan": {"lattice_angstrom": [[4.614, 2.664, 0.0], [-4.614, 2.664, 0.0], [1.539, 0.885, 37.09]], "species": ["Ti", "Ti", "Ti", "B", "B", "B", "B", "B", "B", "Ti", "Ti", "Ti", "Si", "Si", "Si", "C", "C", "C", "Si", "Si", "Si", "C", "C", "C", "Si", "Si", "Si", "C", "C", "C", "Si", "Si", "Si", "C", "C", "C", "Si", "Si", "Si", "C", "C", "C", "Si", "Si", "Si", "C", "C", "C", "Si", "Si", "Si", "C", "C", "C", "Si", "Si", "Si", "C", "C", "C", "Si", "Si", "Si", "C", "C", "C", "Ti", "Ti", "Ti", "B", "B", "B", "B", "B", "B", "Ti", "Ti", "Ti", "B", "B", "B", "B", "B", "B", "Ti", "Ti", "Ti", "B", "B", "B", "B", "B", "B"], "cartesian_positions_angstrom": [[-1.539, 0.89, -15.541], [-0.001, 3.554, -15.541], [-3.077, 3.554, -15.541], [1.537, 2.665, -13.929], [-1.539, 2.665, -13.929], [-4.615, 2.665, -13.929], [-1.539, 4.443, -13.91], [-3.077, 1.779, -13.91], [-0.001, 1.779, -13.91], [-3.077, 3.555, -12.363], [-1.539, 0.891, -12.363], [-0.001, 3.555, -12.363], [-1.539, 2.664, -10.383], [-4.614, 2.664, -10.383], [1.537, 2.664, -10.383], [-1.539, 0.889, -9.747], [-0.001, 3.552, -9.747], [-3.077, 3.552, -9.747], [3.076, 3.551, -7.872], [-3.076, 3.551, -7.872], [0.0, 3.551, -7.872], [1.538, 4.439, -7.245], [0.0, 1.775, -7.245], [-1.538, 4.438, -7.245], [-0.0, 1.776, -5.353], [1.538, 4.44, -5.353], [-1.538, 4.44, -5.353], [1.537, 0.888, -4.718], [-1.538, 0.888, -4.718], [-0.0, 3.552, -4.718], [1.538, 0.888, -2.832], [-1.538, 0.888, -2.832], [0.0, 3.552, -2.832], [-1.538, 2.664, -2.209], [0.0, 0.0, -2.209], [1.538, 2.664, -2.209], [-1.538, 2.664, -0.315], [0.0, 0.0, -0.315], [1.538, 2.664, -0.315], [1.538, 0.888, 0.315], [-1.538, 0.888, 0.315], [0.0, 3.552, 0.315], [1.538, 0.888, 2.203], [-1.538, 0.888, 2.203], [0.0, 3.552, 2.203], [0.0, 1.776, 2.826], [1.538, 4.44, 2.826], [-1.538, 4.44, 2.826], [0.0, 1.776, 4.721], [1.538, 4.44, 4.721], [-1.538, 4.439, 4.721], [1.538, 0.888, 5.356], [-1.538, 0.887, 5.356], [0.001, 3.551, 5.356], [-0.0, 3.551, 7.245], [-1.538, 0.887, 7.245], [1.538, 0.887, 7.245], [-1.538, 2.663, 7.867], [0.0, -0.001, 7.867], [1.538, 2.663, 7.867], [-1.538, 2.662, 9.762], [-4.614, 2.662, 9.762], [1.538, 2.662, 9.762], [-3.076, 3.55, 10.4], [0.0, 3.55, 10.4], [-1.538, 0.886, 10.4], [-3.076, 1.776, 12.01], [3.076, 1.776, 12.01], [0.0, 1.776, 12.01], [0.0, -0.001, 13.556], [1.538, 2.663, 13.556], [-1.538, 2.663, 13.556], [-1.538, 0.888, 13.57], [0.0, 3.552, 13.57], [1.538, 0.888, 13.57], [0.0, 1.775, 15.152], [3.076, 1.775, 15.152], [-3.076, 1.775, 15.152], [-1.538, 2.664, 16.759], [0.0, 0.0, 16.759], [1.538, 2.664, 16.759], [-3.075, 3.55, 16.754], [-1.538, 0.886, 16.754], [0.0, 3.55, 16.754], [3.076, 1.774, 18.356], [0.0, 1.774, 18.356], [-3.075, 1.774, 18.356], [-1.538, 2.664, 19.96], [0.0, -0.0, 19.96], [1.538, 2.664, 19.96], [-3.075, 3.55, 19.954], [-1.538, 0.886, 19.954], [0.0, 3.55, 19.954]]}}], "notes_on_the_results": {"notes": ["the chemical potentials given are in the middle of the range that the two crystals allow; the search could add or remove atoms at those, as if from a reservoir, and the interface energy includes what that gained; had the two crystals been their only source, with pure elements left over, the same cells would give about 3.1 J/m², or less if those elements reacted in turn"]}, "run_times": ["structure search with the learned potential PET-MAD, 3 runs (93 to 210 atoms): 327 to 671 s each on 16 vCPUs (AMD EPYC, Intel Xeon).", "r²SCAN relaxation in our DFT code (93 atoms): 99 s on 16 vCPUs (AMD EPYC).", "r²SCAN single point in our DFT code (93 atoms): 101 s on 16 vCPUs (AMD EPYC)."]}